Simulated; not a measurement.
{"formula": "C3H5KN4O3S", "space_group": "P2_1/c", "property": "relaxed structure and formation energy", "method": {"name": "r²SCAN+rVV10", "program": "dft", "known_error": "On molecular and organic crystals with hydrogen in our tests, none with a Hubbard U, it put 14 formation energies 0.1 eV per atom below their measured enthalpies, and made volumes 5% too small, on average. Its competing phases and elements may have used any of our builds. Put on one zero, their energies agreed within 0.13 meV per atom in nine of ten, but about one magnetic run in fifty ended in another state."}, "notes": ["The hull is built from a list of measured and predicted phases of these elements, in the same method. Most of those were relaxed by a learned potential and then loosely by DFT, which in a few left the potential's cell as it was.", "The formation energy leaves out zero-point energy, which matters with so much hydrogen.", "An organic compound can lie far above the hull and still keep, since its bonds change only over high barriers.", "The groups are judged by their atoms' distances, and leave out bonds to metals.", "A label such as C1 counts that element's sites, in the structure's order.", "The formation energy is relative to bcc K, graphite, O₂ molecules, N₂ molecules, H₂ molecules and orthorhombic S₈.", "Our list of phases has no other structure of this formula, so none was compared.", "The gap in r²SCAN+rVV10 is typically 20 to 30% too narrow, by our tests."], "structure": {"cell": {"a": 10.123, "b": 9.529, "c": 8.138, "beta": 108.74}, "sites": [["K", "4e", 0.0731, 0.2234, 0.0244], ["C", "4e", 0.2562, 0.0065, 0.4172], ["C", "4e", 0.3499, 0.5754, 0.3658], ["C", "4e", 0.3791, 0.6187, 0.2012], ["O", "4e", 0.1088, 0.0447, 0.7234], ["O", "4e", 0.1121, 0.7074, 0.2783], ["O", "4e", 0.1644, 0.544, 0.5195], ["N", "4e", 0.2658, 0.1335, 0.3572], ["N", "4e", 0.3511, 0.5049, 0.075], ["N", "4e", 0.3689, 0.199, 0.4827], ["N", "4e", 0.4212, 0.1166, 0.6139], ["H", "4e", 0.1859, 0.5766, 0.8524], ["H", "4e", 0.3142, 0.7077, 0.1395], ["H", "4e", 0.3908, 0.029, 0.9087], ["H", "4e", 0.3988, 0.6509, 0.468], ["H", "4e", 0.4884, 0.6483, 0.2322], ["S", "4e", 0.1693, 0.5693, 0.3444]], "relaxed_in": "r²SCAN+rVV10", "before_relaxation": {"source": "a measured one from the Crystallography Open Database", "space_group": "P2_1/c", "cell": {"a": 10.328, "b": 9.593, "c": 8.48, "beta": 110.08}, "sites": [["K", "4e", 0.0694, 0.2212, 0.0319], ["C", "4e", 0.2535, 0.0053, 0.4209], ["C", "4e", 0.3452, 0.5732, 0.3533], ["C", "4e", 0.3752, 0.6177, 0.1966], ["O", "4e", 0.1088, 0.0403, 0.7075], ["O", "4e", 0.1135, 0.7049, 0.2693], ["O", "4e", 0.1619, 0.539, 0.4913], ["N", "4e", 0.2632, 0.1289, 0.3591], ["N", "4e", 0.3479, 0.5062, 0.0727], ["N", "4e", 0.3683, 0.1932, 0.4779], ["N", "4e", 0.4202, 0.1132, 0.6069], ["H", "4e", 0.1903, 0.5633, 0.8666], ["H", "4e", 0.3186, 0.6978, 0.1469], ["H", "4e", 0.3842, 0.0187, 0.8868], ["H", "4e", 0.3911, 0.6372, 0.4438], ["H", "4e", 0.471, 0.6456, 0.2284], ["S", "4e", 0.1682, 0.5683, 0.3266]]}}, "values": {"formation_energy_eV_per_atom": -0.495, "energy_above_hull_meV_per_atom": 245, "cohesive_energy_eV_per_atom": 4.41, "band_gap_eV": 4.53, "gap_is_direct": true, "least_direct_gap_eV": 4.53, "density_g_per_cm3": 1.93, "volume_Å3_per_atom": 10.93, "magnetic_order": "none", "covalent_groups_of_non_metals_per_formula_unit": {"C3H5N4O3S": 1}, "dimensions_of_bonding": 2, "is_polar": false, "nearest_neighbours_Å": {"C–H": 1.08, "N–N": 1.29, "C–N": 1.32, "O–S": 1.46, "K–O": 2.66}, "neighbours": {"K": "6 O at 2.66 to 3.10 Å and 3 N (1 at 2.91, 1 at 3.04 and 1 at 3.21 Å) [1 more N at 3.69 Å]", "C1": "1 H at 1.08 Å and 2 N at 1.32 and 1.34 Å (N–C–N 108°)", "C2": "2 H at 1.09 Å (109° apart), 1 C at 1.52 Å and 1 S at 1.78 Å (C–C–S 114°)", "C3": "2 H at 1.09 Å (109° apart), 1 N at 1.46 Å and 1 C at 1.52 Å (N–C–C 112°)", "O1": "1 S at 1.46 Å and 2 K at 2.69 and 3.10 Å", "O2 and O3": "1 S at 1.46 to 1.47 Å and 2 K at 2.66 to 2.88 Å", "N1": "1 C at 1.32 Å, 1 N at 1.36 Å (C–N–N 106°) and 2 K at 2.91 and 3.04 Å", "N2": "2 C at 1.34 and 1.46 Å and 1 N at 1.34 Å", "N3": "2 N at 1.29 and 1.36 Å (111° apart) and 1 K at 3.21 Å", "N4": "2 N at 1.29 and 1.34 Å (106° apart)", "H1, H2, H3, H4 and H5": "1 C at 1.08 to 1.09 Å", "S": "3 O (2 at 1.46 and 1 at 1.47 Å) and 1 C at 1.78 Å"}, "shortest_distances_of_other_pairs_Å": {"K–S": 3.32, "K–C": 3.44}, "lowest_mixture_of_other_formulas": [{"formula": "NH4CH2O2N", "space_group": "Ibam", "share_of_atoms": 0.324, "formation_energy_eV_per_atom": -0.731, "structure_is_from": "the Materials Project"}, {"formula": "K2SO4", "space_group": "Pnma", "share_of_atoms": 0.206, "formation_energy_eV_per_atom": -2.098, "structure_is_from": "the Materials Project"}, {"formula": "C3H6N6", "space_group": "P2_1/c", "share_of_atoms": 0.176, "formation_energy_eV_per_atom": -0.23}, {"formula": "C", "share_of_atoms": 0.112}, {"formula": "N2", "space_group": "P4_2/mnm", "share_of_atoms": 0.094, "formation_energy_eV_per_atom": -0.047, "structure_is_from": "the Materials Project"}, {"formula": "(NH4)2S5", "space_group": "P2_1/c", "share_of_atoms": 0.088, "formation_energy_eV_per_atom": -0.3, "structure_is_from": "the Materials Project"}], "energy_above_that_mixture_meV_per_atom": 245}, "measured": ["Measured at 294 K: a = 10.328 Å, b = 9.593 Å, c = 8.480 Å and β = 110.08° (Lyakhov et al., Acta Crystallographica E, 2007; COD 2212112). The relaxed volume is 5.8% smaller. In the measured cell, the relaxed fractional coordinates put every atom within 0.24 Å of its measured place.", "Measured: volume 11.60 Å³/atom (294 K, diffraction)."], "notes_on_the_results": {"notes": ["DFT reaches this structure both by itself and after a learned potential has taken the relaxation's first steps. No distortion of lower symmetry was looked for, except any that an order of spins or orbitals brings, so the crystal may be unstable against one.", "Its volume ends 6% smaller than in the measured structure from which it began. The calculation leaves out thermal and zero-point expansion.", "The strongest bonds, judged by their lengths, form layers, and the shortest contact between those is H–H at 2.30 Å. Between atoms other than H it is C–N at 3.28 Å.", "No moments survive from a start with parallel spins.", "The band gap is direct, at Γ."]}, "run_times": {"relaxation_and_ground_state": ["The learned potential PET-MAD, first guess at the structure, which DFT may not use (68 atoms): 32 s on 4 vCPUs (AMD EPYC).", "r²SCAN+rVV10 single point, 2 runs (68 atoms, 16 k-points, spin-polarised): 23 to 24 s each on 16 vCPUs (AMD EPYC).", "r²SCAN+rVV10 relaxation, 4 runs (68 atoms): from 27 s (12 k-points, 10 steps) to 52 s (16 k-points, 16 steps) on 16 vCPUs (AMD EPYC), summing to 2.3 min.", "r²SCAN+rVV10 single point with band energies, 2 runs (68 atoms, 16 k-points): 10 s (bands at 5 k-points) and 32 s (bands at 62 k-points) on 16 vCPUs (AMD EPYC).", "Together these used 62 vCPU-minutes."]}}